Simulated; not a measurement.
{"material": "amorphous AlBO₃ on 4H-SiC", "family": "amorphous insulators on GaN and silicon carbide", "design": {"channel": "4H-SiC", "host": "Al", "guest": "B", "share": 0.5, "nitrogen": 0}, "what": "one cell of amorphous AlBO₃", "formula": "Al26B26O78", "method": "Quenched from the melt with the learned potential PET-MAD, which also gave the vibrations, and relaxed with its cell in r²SCAN (our DFT code). The gap with vibrations is from one snapshot, so its difference from the gap at rest is noisy. A gap is at Γ. It passes over one filled level for every 20 anions, and up to as many empty ones that are spread over fewer than ten atoms. The optical permittivity is from r²SCAN in VASP.", "check_against_measurements": {"summary": "Barriers for holes were compared with 18 photoemission values from three groups, mostly of simple oxides on GaN. A change of insulator within one group's values was 0.63 eV off, against 1.03 eV for predicting no change, but among the metal oxides alone it was hardly better than predicting no change. Barriers for electrons failed the same check (1.6 eV off, no better than no change), and oxynitrides, the interface's own dipole and the other properties are unchecked.", "properties": {"barrier for holes": {"bar": "missed, with an error in a change of 0.63 eV, where 0.5 was allowed and predicting no change gives 1.03", "least_change_taken_as_resolved": "0.65 eV"}}, "failed": {"barrier for electrons": "an error in a change of 1.63 eV, against a bar of 0.50 and 1.60 for predicting no change"}}, "known_limit": "Against 12 measured cases on GaN and SiC, ten of this method's conduction edges were within about 0.8 eV, as often high as low. MgO's was about 3 eV too low, and that of an oxide of Al and Ti 1.5 eV too high. So a change in the barrier for electrons between insulators was no better than predicting none.", "caveats": ["By our own rule, a cell is partly crystallised if its cations' strongest Bragg peak is over half a perfect crystal's. Glassy ones have 0.15 to 0.4 of it, and some lie between.", "The hybrid's gaps of these glasses can miss those of real films by about 2 eV either way. Silica's is 9.9 eV against a measured 8.9 (Afanas'ev and Stesmans, 2000), and MgO's barriers on GaN are 2.3 eV for holes and 0.1 for electrons, against a measured 1.2 and 2.8 (Supardan and colleagues, 2019)."], "quench_ps": 14.4, "partly_crystallised": false, "density_g_cm3": 2.232, "optical_permittivity_zz": 2.28, "gap_ev": {"r2scan": 5.002, "hse06": 6.108, "dielectric_dependent_pbe0": 8.778, "dielectric_dependent_pbe0_with_vibrations": 8.214}, "cations": {"Al": {"anions_around": 4.346, "median_bond_angstrom": 1.794}, "B": {"anions_around": 3.0, "median_bond_angstrom": 1.365}}, "largest_force_left_ev_angstrom": 0.06, "structure_from_learned_potential": {"lattice_angstrom": [[11.855, 0.0, 0.0], [0.0, 11.855, 0.0], [0.0, 0.0, 11.855]], "sites_fractional": [["Al", 0.8606, 0.0817, 0.6903], ["B", 0.1323, 0.8592, 0.9553], ["B", 0.1178, 0.4211, 0.9781], ["O", 0.023, 0.6095, 0.3357], ["O", 0.468, 0.4548, 0.2635], ["B", 0.7795, 0.5872, 0.913], ["Al", 0.8959, 0.6697, 0.381], ["O", 0.8299, 0.5464, 0.3186], ["B", 0.4742, 0.6378, 0.5731], ["O", 0.1171, 0.1772, 0.3723], ["O", 0.7017, 0.3989, 0.2678], ["B", 0.1925, 0.1957, 0.2882], ["O", 0.7578, 0.7907, 0.5525], ["O", 0.6755, 0.9511, 0.4053], ["B", 0.4326, 0.5294, 0.741], ["O", 0.6353, 0.5788, 0.3388], ["Al", 0.8951, 0.0786, 0.2376], ["O", 0.2349, 0.3129, 0.7172], ["O", 0.819, 0.5075, 0.8449], ["O", 0.8605, 0.1244, 0.3751], ["O", 0.0021, 0.4143, 0.969], ["O", 0.9714, 0.0435, 0.985], ["B", 0.4928, 0.0348, 0.9164], ["Al", 0.2526, 0.6296, 0.9247], ["B", 0.7894, 0.2419, 0.08], ["O", 0.9927, 0.2391, 0.5697], ["O", 0.201, 0.6645, 0.5865], ["B", 0.2604, 0.422, 0.7327], ["O", 0.8641, 0.8437, 0.8851], ["B", 0.6306, 0.7962, 0.0904], ["O", 0.5867, 0.4956, 0.0506], ["O", 0.664, 0.8342, 0.7505], ["Al", 0.9681, 0.465, 0.3051], ["O", 0.0952, 0.4068, 0.3831], ["O", 0.8386, 0.2345, 0.6913], ["O", 0.1843, 0.7596, 0.9878], ["B", 0.212, 0.6161, 0.6917], ["O", 0.311, 0.3504, 0.151], ["O", 0.7013, 0.1846, 0.0243], ["O", 0.4311, 0.9023, 0.4154], ["O", 0.5997, 0.0485, 0.1991], ["O", 0.1322, 0.8534, 0.5839], ["Al", 0.7474, 0.0661, 0.452], ["B", 0.3327, 0.0421, 0.7892], ["O", 0.8791, 0.8015, 0.3259], ["O", 0.9211, 0.4156, 0.6421], ["B", 0.7244, 0.2844, 0.7179], ["Al", 0.4049, 0.3144, 0.2577], ["Al", 0.3767, 0.7731, 0.3879], ["B", 0.9381, 0.3928, 0.0602], ["Al", 0.0274, 0.2762, 0.4312], ["Al", 0.1587, 0.6615, 0.3169], ["B", 0.4926, 0.9757, 0.4797], ["O", 0.25, 0.9864, 0.7366], ["O", 0.8142, 0.2018, 0.1881], ["O", 0.4406, 0.6518, 0.4602], ["O", 0.1243, 0.9301, 0.046], ["O", 0.5286, 0.2741, 0.1699], ["O", 0.8047, 0.0397, 0.8294], ["O", 0.9227, 0.8095, 0.1289], ["Al", 0.9496, 0.9641, 0.8642], ["O", 0.1695, 0.3236, 0.0127], ["O", 0.6766, 0.645, 0.886], ["Al", 0.5657, 0.1481, 0.1051], ["Al", 0.781, 0.2691, 0.3253], ["O", 0.3244, 0.1889, 0.5891], ["O", 0.7467, 0.6214, 0.6642], ["O", 0.1895, 0.5021, 0.6922], ["Al", 0.3395, 0.2444, 0.4586], ["Al", 0.7177, 0.8966, 0.8714], ["O", 0.0211, 0.0396, 0.1792], ["Al", 0.4132, 0.7221, 0.1152], ["Al", 0.4872, 0.5801, 0.334], ["O", 0.6679, 0.1965, 0.4137], ["O", 0.6089, 0.0056, 0.8981], ["O", 0.1606, 0.222, 0.1814], ["O", 0.5442, 0.7095, 0.6213], ["O", 0.9883, 0.0093, 0.721], ["B", 0.8772, 0.8501, 0.2246], ["O", 0.9646, 0.4229, 0.1656], ["B", 0.184, 0.7654, 0.536], ["O", 0.3813, 0.6268, 0.0016], ["Al", 0.8071, 0.4873, 0.7024], ["Al", 0.6663, 0.8912, 0.604], ["O", 0.8158, 0.9543, 0.2177], ["B", 0.721, 0.5107, 0.3112], ["B", 0.549, 0.1859, 0.4179], ["O", 0.7656, 0.0251, 0.5945], ["O", 0.5066, 0.5897, 0.8065], ["Al", 0.8477, 0.768, 0.0136], ["O", 0.7012, 0.3855, 0.6789], ["O", 0.085, 0.8796, 0.8525], ["Al", 0.1223, 0.9307, 0.7077], ["Al", 0.5379, 0.5986, 0.9599], ["O", 0.477, 0.1148, 0.9937], ["Al", 0.5783, 0.4155, 0.1684], ["O", 0.3608, 0.4533, 0.7876], ["Al", 0.6276, 0.6835, 0.744], ["O", 0.1638, 0.73, 0.1892], ["O", 0.8392, 0.3292, 0.0328], ["O", 0.6591, 0.2173, 0.7802], ["O", 0.4135, 0.9849, 0.8516], ["B", 0.0374, 0.0083, 0.0716], ["O", 0.883, 0.6416, 0.5229], ["O", 0.3209, 0.8342, 0.1155], ["B", 0.2085, 0.445, 0.3887], ["O", 0.1711, 0.5162, 0.9511], ["O", 0.4295, 0.5447, 0.6261], ["O", 0.2402, 0.543, 0.3396], ["O", 0.4802, 0.2774, 0.401], ["O", 0.2239, 0.7647, 0.4189], ["B", 0.3003, 0.2194, 0.6958], ["O", 0.3389, 0.1571, 0.7848], ["O", 0.2864, 0.3793, 0.4387], ["O", 0.4196, 0.6952, 0.262], ["Al", 0.6678, 0.9394, 0.2612], ["O", 0.4941, 0.0898, 0.4439], ["O", 0.7098, 0.8396, 0.0162], ["Al", 0.6946, 0.1282, 0.8858], ["O", 0.5442, 0.7352, 0.044], ["B", 0.2179, 0.2998, 0.114], ["O", 0.5361, 0.9512, 0.5817], ["O", 0.3077, 0.1976, 0.3167], ["B", 0.7961, 0.6888, 0.5782], ["O", 0.248, 0.6729, 0.7832], ["O", 0.8353, 0.6254, 0.0053], ["B", 0.218, 0.787, 0.1102], ["B", 0.9248, 0.3051, 0.6321], ["O", 0.9016, 0.34, 0.3738], ["O", 0.6349, 0.8098, 0.2012]]}, "structure_after_r2scan": {"lattice_angstrom": [[11.862, 0.075, 0.173], [0.075, 11.879, 0.082], [0.173, 0.082, 11.782]], "sites_fractional": [["Al", 0.8598, 0.0811, 0.6891], ["B", 0.1325, 0.8628, 0.9558], ["B", 0.1235, 0.4244, 0.9757], ["O", 0.0233, 0.6054, 0.3268], ["O", 0.4676, 0.4624, 0.2688], ["B", 0.7804, 0.5859, 0.9137], ["Al", 0.8953, 0.6654, 0.3741], ["O", 0.8308, 0.5425, 0.3155], ["B", 0.4792, 0.6417, 0.576], ["O", 0.1191, 0.1721, 0.36], ["O", 0.7004, 0.3984, 0.2696], ["B", 0.1994, 0.1841, 0.2754], ["O", 0.7626, 0.7939, 0.5556], ["O", 0.6733, 0.9516, 0.4099], ["B", 0.4384, 0.5295, 0.745], ["O", 0.6374, 0.5815, 0.3363], ["Al", 0.8906, 0.0784, 0.2357], ["O", 0.2453, 0.3138, 0.7157], ["O", 0.8191, 0.5042, 0.8463], ["O", 0.8577, 0.123, 0.3747], ["O", 0.0094, 0.4058, 0.9624], ["O", 0.9664, 0.0433, 0.985], ["B", 0.4894, 0.0367, 0.9234], ["Al", 0.2549, 0.6337, 0.9289], ["B", 0.7872, 0.2413, 0.0782], ["O", 0.9945, 0.2369, 0.5634], ["O", 0.1969, 0.6643, 0.5927], ["B", 0.2695, 0.4211, 0.7368], ["O", 0.8613, 0.8445, 0.8809], ["B", 0.6281, 0.7975, 0.0949], ["O", 0.5892, 0.4959, 0.0534], ["O", 0.661, 0.8354, 0.7536], ["Al", 0.969, 0.4612, 0.2981], ["O", 0.0954, 0.4013, 0.3745], ["O", 0.8374, 0.2339, 0.6866], ["O", 0.1881, 0.7652, 0.9894], ["B", 0.2158, 0.6157, 0.6974], ["O", 0.3017, 0.3642, 0.1609], ["O", 0.6969, 0.1882, 0.0261], ["O", 0.4256, 0.9036, 0.4265], ["O", 0.5964, 0.0547, 0.2068], ["O", 0.1357, 0.8567, 0.5874], ["Al", 0.7455, 0.0646, 0.4548], ["B", 0.3345, 0.0401, 0.7922], ["O", 0.8744, 0.7977, 0.3203], ["O", 0.924, 0.4133, 0.6405], ["B", 0.7242, 0.2862, 0.7165], ["Al", 0.3941, 0.3282, 0.2688], ["Al", 0.3739, 0.7766, 0.3925], ["B", 0.9415, 0.386, 0.0537], ["Al", 0.0286, 0.27, 0.4218], ["Al", 0.1594, 0.6603, 0.3181], ["B", 0.487, 0.9763, 0.4882], ["O", 0.2496, 0.9854, 0.7459], ["O", 0.81, 0.2018, 0.1875], ["O", 0.4436, 0.6577, 0.4641], ["O", 0.1251, 0.9356, 0.0443], ["O", 0.5199, 0.2804, 0.1736], ["O", 0.8021, 0.0415, 0.8306], ["O", 0.9212, 0.8121, 0.1218], ["Al", 0.9461, 0.9649, 0.8648], ["O", 0.1853, 0.3305, 0.0048], ["O", 0.6779, 0.6452, 0.8879], ["Al", 0.5575, 0.1533, 0.1122], ["Al", 0.7798, 0.2682, 0.326], ["O", 0.3026, 0.1788, 0.5815], ["O", 0.7505, 0.6226, 0.6661], ["O", 0.196, 0.5019, 0.701], ["Al", 0.3372, 0.2194, 0.4476], ["Al", 0.715, 0.8985, 0.8721], ["O", 0.0189, 0.0428, 0.1781], ["Al", 0.4117, 0.7246, 0.1177], ["Al", 0.4898, 0.5868, 0.336], ["O", 0.6643, 0.1939, 0.4167], ["O", 0.6061, 0.0081, 0.9014], ["O", 0.1732, 0.2124, 0.1663], ["O", 0.5491, 0.712, 0.6224], ["O", 0.9885, 0.0114, 0.7208], ["B", 0.8741, 0.8501, 0.2195], ["O", 0.965, 0.4171, 0.1592], ["B", 0.1825, 0.7653, 0.5405], ["O", 0.3821, 0.6295, 0.0054], ["Al", 0.8097, 0.4867, 0.7028], ["Al", 0.6646, 0.891, 0.6056], ["O", 0.8124, 0.9552, 0.2159], ["B", 0.7214, 0.5096, 0.3094], ["B", 0.546, 0.185, 0.4203], ["O", 0.7641, 0.0243, 0.5974], ["O", 0.5098, 0.59, 0.8098], ["Al", 0.8464, 0.7674, 0.0101], ["O", 0.7032, 0.3888, 0.6775], ["O", 0.0816, 0.8787, 0.8546], ["Al", 0.1238, 0.9335, 0.7109], ["Al", 0.5396, 0.5991, 0.9634], ["O", 0.473, 0.1161, 0.0013], ["Al", 0.5762, 0.4162, 0.1728], ["O", 0.3679, 0.4512, 0.7913], ["Al", 0.6298, 0.6847, 0.7462], ["O", 0.1688, 0.7344, 0.192], ["O", 0.8425, 0.3245, 0.0275], ["O", 0.6575, 0.2208, 0.7813], ["O", 0.4108, 0.9854, 0.8615], ["B", 0.0356, 0.0115, 0.0699], ["O", 0.8843, 0.6403, 0.5179], ["O", 0.3231, 0.8402, 0.1128], ["B", 0.2083, 0.4366, 0.375], ["O", 0.1657, 0.5271, 0.9581], ["O", 0.4359, 0.5473, 0.6295], ["O", 0.2396, 0.5413, 0.3441], ["O", 0.4772, 0.2753, 0.4026], ["O", 0.2217, 0.7625, 0.4216], ["B", 0.2995, 0.2145, 0.6897], ["O", 0.348, 0.1535, 0.7752], ["O", 0.2901, 0.3598, 0.4036], ["O", 0.4173, 0.7004, 0.2658], ["Al", 0.664, 0.9429, 0.2648], ["O", 0.4858, 0.0913, 0.4497], ["O", 0.7078, 0.8397, 0.018], ["Al", 0.6904, 0.1305, 0.8881], ["O", 0.546, 0.7322, 0.0507], ["B", 0.2244, 0.3033, 0.11], ["O", 0.5339, 0.953, 0.5883], ["O", 0.3131, 0.1785, 0.3044], ["B", 0.7995, 0.6903, 0.5777], ["O", 0.2562, 0.6729, 0.7851], ["O", 0.8362, 0.6248, 0.004], ["B", 0.2211, 0.7927, 0.11], ["B", 0.926, 0.3032, 0.6273], ["O", 0.9019, 0.3361, 0.3693], ["O", 0.6284, 0.8157, 0.2056]]}, "run_times": ["r²SCAN and HSE06 on the channel's crystal in our DFT code (8 atoms): 8 s on 16 vCPUs (Intel Xeon).", "melt, quench and vibrations of the glass with PET-MAD, 6 runs (130 atoms): 977 to 2,703 s each on 4 vCPUs (AMD EPYC, Intel Xeon).", "r²SCAN relaxation of the glass in our DFT code, 6 runs (130 atoms): 220 to 573 s each on 16 vCPUs (AMD EPYC, Intel Xeon).", "levels of the glass in our DFT code, once with HSE06 and twice with dielectric-dependent PBE0, 6 runs (130 atoms): 246 to 554 s each on 16 vCPUs (AMD EPYC, Intel Xeon).", "melt and quench of the insulator on the channel with PET-MAD, 10 runs (300 atoms): 1,374 to 2,639 s each on 16 vCPUs (AMD EPYC, Intel Xeon).", "r²SCAN relaxation of the stack in our DFT code, 10 runs (396 atoms): 157 to 481 s each on 16 vCPUs (AMD EPYC, Intel Xeon)."]}